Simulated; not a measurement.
{"formula": "CuInSiS4", "space_group": "I-4", "property": "quasiparticle band gap", "method": {"name": "G₀W₀ from r²SCAN with the DFT code's correction for the incomplete basis, without phonons or spin–orbit coupling, but for the values that name the coupling", "program": "The DFT code, with the basis correction from", "known_error": "In our tests on 40 compounds of Cu, G₀W₀ from r²SCAN with the basis correction and the self-energy's diagonal alone missed 26 measured band gaps by 0.3 eV on average (by 14% in the median) and by 0.8 at worst, and was too wide in 6 and too narrow in 20. It lay from 0.19 eV below to 0.78 eV above the 14 measured optical gaps, which excitons can lower, and differed from them by 7% in the median. Spin–orbit coupling was included in those tests."}, "notes": ["For the gap with spin–orbit coupling, each band edge is moved as the coupling moves it in r²SCAN.", "Excitons absorb light below this gap: by some tens of meV in a covalent semiconductor, by up to several tenths of an eV in an oxide, and by 1 to 4 eV where molecular ions or separate groups, such as NO₂⁻ or VO₄³⁻, hold them.", "Coordinates of k are in the reciprocal axes of the conventional cell."], "caution": "Some of these results are doubtful; see the notes after them.", "structure": {"cell": {"a": 5.597, "c": 9.74}, "sites": [["Cu", "2a", 0, 0, 0], ["In", "2b", 0, 0, 0.5], ["Si", "2c", 0, 0.5, 0.25], ["S", "8g", 0.2167, 0.2547, 0.1375]], "relaxed_in": "r²SCAN", "starting_structure": "a calculated one, made by putting other elements into a structure from the Materials Project or the Crystallography Open Database and relaxing it with the learned potential PET-OMat"}, "values": {"band_gap_eV": 2.83, "gap_type": "indirect, but nearly direct", "valence_top_at": "zone-boundary point k = (0.5, 0.5, 0)", "conduction_bottom_at": "Γ", "least_direct_gap_eV": 2.87, "least_direct_gap_at": "Γ", "numerical_error_eV": 0.25, "quasiparticle_weight_at_valence_top": 0.71, "quasiparticle_weight_at_conduction_bottom": 0.79, "gap_between_the_same_states_in_r²SCAN_eV": 1.84, "gap_between_the_same_states_with_bare_exchange_eV": 11.1, "band_gap_with_spin_orbit_eV": 2.83, "least_direct_gap_with_spin_orbit_eV": 2.84}, "ground_state": {"method": "r²SCAN", "program": "dft", "energy_above_hull_meV_per_atom": 0, "band_gap_eV": 1.84, "magnetic_order": "none"}, "notes_on_the_results": {"notes": ["Other k-points, in another valley or along a flat band, lie so near an edge in energy that whether the gap is direct is too close to tell. Taken at face value, the valence band is 0.03 eV lower at Γ than at the zone-boundary point k = (0.5, 0.5, 0).", "On 32 k-points, with the screening and the empty bands cut off at 100 eV, G₀W₀'s gap is an unconverged 2.47 eV between the final edge states. Extrapolating the mesh, from 16 and 32 points, changes that by +0.05 eV. The DFT code's own correction for the incomplete basis, taken from two further runs on that finer mesh, one without it and one with it and with the program's own choice of bands and screening cutoff, changes it by +0.32 eV. The numerical error is about ±0.25 eV, mostly from the basis. The basis's share of that error isn't measured for this crystal, but is taken as 40% of the correction, and at least 0.25 eV.", "The compact d levels of Cu converge very slowly with the basis in GW, so where they form a band edge, the gap rests on the DFT code's correction for that basis, and may be off by a few tenths of an eV.", "Spin–orbit coupling changes r²SCAN's gap by under 0.02 eV.", "As is usual, this G₀W₀ takes only the self-energy's diagonal, and linearises the quasiparticle equation. The weights Z are from the runs without the basis correction.", "The DFT code gives the quasiparticle levels and their correction for the basis, and our own scripts extrapolate them in k-points and interpolate them onto a denser mesh of k-points."]}, "run_times": {"this_property": ["G₀W₀@r²SCAN quasiparticle energies with their ground state, 2 runs (7 atoms, 376 bands, 100 eV screening cutoff): 12 s (16 k-points) and 23 s (32 k-points) on 4 vCPUs (AMD EPYC).", "r²SCAN single point with band energies, 2 runs (7 atoms, 4×4×4 k-mesh): 5 s (bands at 1 k-point) and 6 s (bands at 4 k-points) on 4 vCPUs (AMD EPYC).", "G₀W₀@r²SCAN quasiparticle energies without the basis correction, with their ground state (7 atoms, 32 k-points, 376 bands, 100 eV screening cutoff): 17 s on 4 vCPUs (Intel Xeon).", "G₀W₀@r²SCAN quasiparticle energies with the basis correction, with their ground state (7 atoms, 32 k-points, 226 bands, 101 eV screening cutoff): 16 s on 4 vCPUs (Intel Xeon).", "r²SCAN+SOC single point with band energies (7 atoms, 4×4×4 k-mesh, with a search for the band edges over many further k-points): 7 s on 16 vCPUs (AMD EPYC).", "Together these used 7.1 vCPU-minutes."]}}